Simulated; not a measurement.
{"reaction": "TeCl(SH) → TeCl + SH", "what": "Loss of SH from chloro(sulfanyl)tellurium as a radical, in the gas", "ligands": {"SH": "sulfanyl"}, "about": "Each species is calculated as one uncharged molecule in vacuum, in its lowest form found, whatever its form in a real solid, liquid or vapour. Molecules are chosen to fill series, and some have never been made.", "series": ["Loss of SH from MCl(SH) as a radical, in the gas", "Loss of X from TeClX as a radical, in the gas", "Loss of SH from Te(SH)Z as a radical, in the gas"], "method": {"program": "Our DFT code, in Gaussian basis sets, with all electrons and scalar relativity (X2C).", "structures": "Shapes, conformers and spins were searched with the learned potential OrbMol-v2. The lowest few of each spin were then relaxed in PBE0-D3(BJ), which also gave the harmonic vibrations. That used x2c-TZVPPall on C and H, and the energies' basis on other atoms.", "energies": "Single points on those structures, each with a search for lower electronic states, in x2c-TZVPPall (quadruple zeta from K on) with added diffuse functions, and with no counterpoise correction. Open shells are unrestricted, and so is a singlet where that lowers it. Each species has the spin that is lowest in ωB97M-V, which is the main method. ωB97M(2) is a double hybrid.", "CCSD(T)": "On restricted Hartree–Fock orbitals, in x2c-TZVPPall, plus MP2's change on going to x2c-QZVPPall with added diffuse functions. Hf to Hg instead have cc-pwCVTZ-PP and cc-pwCVQZ-PP, with core potentials. The valence is correlated, with any shells just under it, and the rest is frozen. It isn't extrapolated to a complete basis.", "ωB97M-V in PySCF": "A repeat in a second code, PySCF, on the same structures, in def2-TZVPPD, which has core potentials beyond Kr and otherwise no relativity.", "thermal_terms": "An ideal gas at 1 bar, of rigid rotors with PBE0-D3(BJ)'s unscaled harmonic vibrations. The entropy of modes under about 100 cm⁻¹ is damped by Grimme's formula. Only one conformer counts, so entropies and free energies of floppy molecules are rough. All the methods share these terms, and the spin–orbit shift.", "charges_and_bond_orders": "Intrinsic charges and spin populations come from our DFT code's own form of intrinsic atomic orbitals, and bond orders are Wiberg–Mayer indices in similar orbitals.", "spin_orbit_coupling": "Its shift is that of self-consistent two-component PBE0, in a triple-zeta basis with spin–orbit core potentials on heavy atoms. A light degenerate radical has its first-order lowering instead, and a free F, Cl or Br atom has its hydride's shift plus that lowering (an atom's from our DFT code's built-in PBE atom)."}, "check_against_measurements": "This reaction counts as unchecked, as the check had too few cases like it. On 36 measured main-group bond enthalpies (nearly all to H, halogens or alkyls, and none of them to Ga or In), ωB97M-V is off by a mean of 10 kJ/mol (3.1%), and passes the marks that were set beforehand.", "check_of_the_search": "Of 139 random reactions that were searched again, with 2.5 times the effort and other random starts, 0 of 263 species and 2 of 32 saddles came out over 4 kJ/mol lower. The largest fall in a barrier was 41 kJ/mol (13%). The reaction enthalpies moved by a mean of 0.1 kJ/mol (0.04%). That leaves out 1 whose repeat hadn't ended.", "doubts": ["TeCl has a degenerate ground state, whose spin–orbit lowering (about 22 kJ/mol to first order) is treated only roughly, and may be missed in part or wholly. Every method shares that error."], "products_less_reactants": {"enthalpy_at_298_K_kJ_per_mol": {"ωB97M-V": 215.9, "PBE0-D3(BJ)": 225.3, "r²SCAN-D4": 221.0, "ωB97M(2)": 221.3, "CCSD(T)": 215.0, "ωB97M-V in PySCF": 214.6}, "agreement": "The 6 values agree on its sign. They span 11 kJ/mol, or 5% of ωB97M-V's.", "its_parts_kJ_per_mol": {"ωB97M-V electronic energy": 248.6, "spin–orbit shift": -27.3, "PBE0-D3(BJ) zero-point energy": -9.6, "heating to 298 K": 4.2}, "PBE0-D3(BJ)_entropy_at_298_K_J_per_mol_K": 127, "ωB97M-V_Gibbs_energy_at_1_bar_kJ_per_mol": {"298 K": 178, "500 K": 152, "700 K": 126}, "D3(BJ)_dispersion's_part_of_PBE0's_value_kJ_per_mol": 7.0}, "the_broken_bond_in_PBE0-D3(BJ)": {"ligand": "SH", "distances_Å": {"Te–S": 2.345}, "bond_order": 1.07, "relaxed_force_constant_N_per_m": 219, "ligand's_intrinsic_charge_e": -0.11, "ligand's_Bader_charge_e": -0.25, "electronic_energy_to_part_the_unrelaxed_fragments_kJ_per_mol": 258, "their_relaxation_afterwards_kJ_per_mol": {"the rest": -1, "the ligand": 0}}, "ceilings_on_the_rate": {"method": "A rough ceiling, as no path was searched: the equilibrium constant, times the rate at which the two products would rejoin if every collision of hard spheres 5 Å across did so, and at most kT/h. A barrier to rejoining, a change of spin or the need to line up makes the real rate lower, perhaps by powers of ten. It's the forward rate alone, in the high-pressure limit, so a small molecule at a reactor's pressure can be far slower, and a surface far faster. The rates aren't checked against measurements, and an error of 10 kJ/mol changes one 8-fold at 300 °C. The methods share their entropies, whose error can be tenfold too, and isn't in the spread.", "200 °C": {"log10_of_the_rate_per_s": {"ωB97M-V": -7.3, "PBE0-D3(BJ)": -8.3, "r²SCAN-D4": -7.9, "ωB97M(2)": -7.9, "CCSD(T)": -7.2}, "spread_across_methods_in_powers_of_ten": 1.1, "in_ωB97M-V": {"set_by": "the products' parting", "ΔH_kJ_per_mol": 216, "log10_of_the_prefactor_of_exp(−ΔH/RT)_per_s": 16.6}}, "300 °C": {"log10_of_the_rate_per_s": {"ωB97M-V": -3.2, "PBE0-D3(BJ)": -4.0, "r²SCAN-D4": -3.6, "ωB97M(2)": -3.7, "CCSD(T)": -3.1}, "spread_across_methods_in_powers_of_ten": 0.9, "in_ωB97M-V": {"set_by": "the products' parting", "ΔH_kJ_per_mol": 216, "log10_of_the_prefactor_of_exp(−ΔH/RT)_per_s": 16.5}}, "400 °C": {"log10_of_the_rate_per_s": {"ωB97M-V": -0.3, "PBE0-D3(BJ)": -1.0, "r²SCAN-D4": -0.7, "ωB97M(2)": -0.7, "CCSD(T)": -0.2}, "spread_across_methods_in_powers_of_ten": 0.8, "in_ωB97M-V": {"set_by": "the products' parting", "ΔH_kJ_per_mol": 215, "log10_of_the_prefactor_of_exp(−ΔH/RT)_per_s": 16.4}}}, "species": [{"species": "TeCl(SH)", "name": "chloro(sulfanyl)tellurium", "formula": "HClSTe", "spin": "singlet", "starts_relaxed": {"by the learned potential": 24, "by DFT, until clearly higher": 3}, "in_PBE0-D3(BJ)": {"bonds_to_the_centre": [{"ligand": "Cl", "count": 1, "distances_Å": {"Te–Cl": 2.346}, "bond_order": 0.84, "relaxed_force_constant_N_per_m": 213, "ligand's_intrinsic_charge_e": -0.34}, {"ligand": "SH", "count": 1, "distances_Å": {"Te–S": 2.345}, "bond_order": 1.07, "relaxed_force_constant_N_per_m": 219, "ligand's_intrinsic_charge_e": -0.11}], "angles_degrees": {"Cl–Te–S": [101]}, "centre's_charge_e": {"intrinsic": 0.44, "Bader": 0.72}, "dipole_moment_D": 1.91, "highest_filled_level_eV": -6.68, "orbital_gap_eV": 4.28, "zero_point_energy_kJ_per_mol": 28.1, "entropy_at_298_K_J_per_mol_K": 321, "strongest_harmonic_infrared_bands_[cm⁻¹,km/mol]": [[130, 1], [360, 63], [384, 5], [788, 3], [2678, 2]], "atoms_Å": "Te 0.000 0.000 0.000; Cl -2.153 -0.164 -0.917; S 0.530 -2.261 0.324; H 1.047 -2.506 -0.894"}}, {"species": "TeCl", "name": "tellurium monochloride", "formula": "ClTe", "spin": "doublet", "⟨S²⟩_in_ωB97M-V": 0.753, "starts_relaxed": {"by the learned potential": 8, "by DFT, until clearly higher": 1}, "in_PBE0-D3(BJ)": {"bonds_to_the_centre": [{"ligand": "Cl", "count": 1, "distances_Å": {"Te–Cl": 2.31}, "bond_order": 1.04, "relaxed_force_constant_N_per_m": 254, "ligand's_intrinsic_charge_e": -0.27}], "centre's_charge_e": {"intrinsic": 0.27, "Bader": 0.44}, "centre's_intrinsic_spin_population": 0.92, "dipole_moment_D": 1.35, "highest_filled_level_eV": -6.43, "orbital_gap_eV": 2.1, "zero_point_energy_kJ_per_mol": 2.4, "entropy_at_298_K_J_per_mol_K": 253, "strongest_harmonic_infrared_bands_[cm⁻¹,km/mol]": [[394, 27]], "atoms_Å": "Te 0.000 0.000 0.000; Cl -0.025 -2.109 0.943"}}, {"species": "SH", "name": "sulfanyl radical", "formula": "HS", "smiles": "[SH]", "spin": "doublet", "⟨S²⟩_in_ωB97M-V": 0.753}], "run_times": ["search over shapes, conformers and spins, with the learned potential OrbMol-v2, 3 runs (2 to 4 atoms): 8 to 21 s each on 4 vCPUs (AMD EPYC).", "PBE0-D3(BJ) relaxations and vibrations, in our DFT code, 3 runs (2 to 4 atoms): 5 to 128 s each on 4 vCPUs (AMD EPYC).", "single points in four functionals, with PBE0's charges and bond orders, in our DFT code, 3 runs (2 to 4 atoms): 8 to 61 s each on 4 vCPUs (AMD EPYC).", "PBE0 single points without and with spin–orbit coupling, in our DFT code, 3 runs (2 to 4 atoms): 4 to 13 s each on 4 vCPUs (AMD EPYC).", "CCSD(T) in a triple-zeta basis, and MP2 in a quadruple-zeta one, in our DFT code (4 atoms): 10 s on 8 vCPUs (AMD EPYC).", "CCSD(T) in a triple-zeta basis, and MP2 in a quadruple-zeta one, in our DFT code, 2 runs (2 atoms): 4 to 16 s each on 4 vCPUs (AMD EPYC).", "PBE0-D3(BJ) single points of the two unrelaxed fragments, in our DFT code (2 atoms): 10 s on 4 vCPUs (AMD EPYC)."]}